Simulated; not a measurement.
{"formula": "Ti3VCo2", "space_group": "P4/mmm", "property": "magnetic ordering temperature, exchange couplings and magnons", "method": {"name": "r²SCAN linear response, with a classical Monte Carlo", "program": "The DFT code and UppASD 6.0.2"}, "notes": ["The spins are turned slightly, with all the electrons free to relax, and the energy is mapped on E = −Σ J e·e over pairs of unit vectors, so a positive J favours parallel spins.", "The model leaves out anisotropy, which can hold a collinear order against a small gain.", "The Curie–Weiss temperature is much rougher than an ordering temperature, and can have the wrong sign where couplings compete.", "A coupling's neighbours are the number of such pairs that an atom of its first site has, on average.", "An element's sites are numbered as they come in the structure.", "The remaining notes are on the crystal's structure and ground state.", "r²SCAN puts the magnetic metals Cr, Fe and Co too low in energy beside many of their compounds, so one that has been made can seem unstable, most of all where that element is among its competing phases.", "r²SCAN can give a metal moments that are too large, or that the real one lacks, and can choose the wrong order."], "caution": "Some of these results are doubtful; see the notes after them.", "values": {"curie_temperature_K": null, "mean_field_temperature_K": null, "curie_weiss_temperature_K": -83, "model_keeps_the_order": false, "magnon_bandwidth_meV": null, "mean_spins_with_what_they_induce_μB": {"V": 1.7, "Co": 1.15}, "chief_couplings": [{"pair": "Co–Co", "distance_Å": 2.9, "neighbours": 1, "spins": "parallel", "J_meV": 16.1}, {"pair": "Co–Co", "distance_Å": 3.01, "neighbours": 4, "spins": "parallel", "J_meV": 24.4}, {"pair": "Co–Co", "distance_Å": 4.18, "neighbours": 4, "spins": "parallel", "J_meV": 0.31}, {"pair": "Co–Co", "distance_Å": 6.34, "neighbours": 1, "spins": "parallel", "J_meV": 9.5}, {"pair": "V–V", "distance_Å": 3.01, "neighbours": 4, "spins": "parallel", "J_meV": -31.9}, {"pair": "V–V", "distance_Å": 4.26, "neighbours": 4, "spins": "parallel", "J_meV": 21.2}, {"pair": "V–V", "distance_Å": 6.03, "neighbours": 4, "spins": "parallel", "J_meV": -18.9}, {"pair": "V–Co", "distance_Å": 3.17, "neighbours": 2, "spins": "opposed", "J_meV": -1.2}, {"pair": "V–Co", "distance_Å": 5.31, "neighbours": 8, "spins": "opposed", "J_meV": -5.3}]}, "structure": {"cell": {"a": 3.014, "c": 9.239}, "sites": [["Ti", "1a", 0, 0, 0], ["Ti", "2g", 0, 0, 0.3234], ["V", "1d", 0.5, 0.5, 0.5], ["Co", "2h", 0.5, 0.5, 0.1567]], "relaxed_in": "r²SCAN", "starting_structure": "a calculated one from the Alexandria database"}, "ground_state": {"method": "r²SCAN", "program": "dft", "energy_above_hull_meV_per_atom": 34, "magnetic_order": "ferrimagnetic"}, "notes_on_the_results": {"notes": ["In this calculation it is a metal. The moments on Ti1 (0.54 μB) and Ti2 (0.35 μB) count as induced, and not as spins. Induced moments are by Hirshfeld's partitioning. The spins of Co are given the atoms' own moments, by Hirshfeld's partitioning, since the DFT code's figure for the moment that turns with each is much smaller, or of the other sign. The magnons depend on that choice, and are rough.", "All of one atom's couplings add up to: V −70.1, Co +173 meV. In such a sum each counts as positive where it favours this order. The model fades them out between 12 and 24 Å, and each sum is of the faded ones, though the chief couplings are given whole. In the model, parallel spins lie 31 meV per spin above this order, with the structure held.", "Cooled in UppASD, the model ends in a spiral or canted state, 30 meV per spin below this order. That gain is 39.6% of the cooled state's energy. In that state the V–V pairs at 3.01 Å that are parallel in this order have a mean cosine of −0.65, and the V–V pairs at 6.03 Å that are parallel in this order have a mean cosine of +0.03.", "In a classical Monte Carlo (UppASD) the cooled state orders at 447 K, against 596 K in mean field. Since that state isn't the collinear order that was calculated, neither of its temperatures is given as a value. Couplings from small turns may not hold so far from the calculated order, so they suggest only that turning some spins would lower it. Pairs with the small moments of Co carry 58% of the couplings. Such moments change their size as they turn, which the model leaves out, so the temperatures are rough. In a ferrimagnet the Curie–Weiss temperature describes only the susceptibility far above the transition, and says little about the transition itself.", "The response is on a k-mesh of 1,024 points, with a smearing of 0.1 eV.", "A metal's distant couplings converge slowly. In our test on 142 metals of up to 16 atoms, by the force theorem, a k-mesh 1.5 times as fine, with the couplings faded out by 36 Å, changed the mean-field temperature by a median 1%. It changed those stiffnesses and magnon speeds that we would give as values by a median 3%, and one in ten by over 14%, and it reversed the order's stability against small turns in 9 of the metals."]}, "run_times": {"this_property": ["r²SCAN single point (6 atoms, 243 k-points, spin-polarised, light settings): 9 s on 4 vCPUs (AMD EPYC).", "r²SCAN single point with exchange couplings (6 atoms, 1,024 k-points, spin-polarised): 32 min on 4 vCPUs (Intel Xeon).", "UppASD, classical Heisenberg Monte Carlo temperature scan with the model's ground state (3 spins and 3,105 couplings per cell, supercells of some thousands of spins): 12 min on 4 vCPUs (Intel Xeon).", "Together these used 2.9 vCPU-hours."]}}